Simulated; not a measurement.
{"formula": "NaScP2S6", "space_group": "Fdd2", "property": "lattice thermal conductivity", "of": {"temperature_K": 300}, "method": {"name": "the phonons' Boltzmann equation with three-phonon, four-phonon and isotope scattering, and wave-like tunnelling between branches, on forces from r²SCAN", "program": "The DFT code, phono3py 4.13 and FourPhonon 1.3, with our own scripts for the force constants", "known_error": "In our test of r²SCAN near 300 K on 44 crystals that are bonded in three dimensions, it lay typically 13% above single crystals' measured values and 50% above polycrystals', and one in ten was off by a factor of 2."}, "notes": ["The crystal is taken as perfectly ordered, and any mixing of its elements on one kind of site, as in a solid solution, would usually lower the conductivity, and greatly if their masses differ widely.", "The conductivity is a mean over directions, for the perfect lattice as it is at 0 K, whether or not that survives to this temperature.", "The force constants were fitted to the forces in 70 randomly displaced supercells, with Born charges found by perturbation theory with r²SCAN.", "The strongest bonds set the cubic forces' share, which says little of a loosely held atom.", "The carriers' medians are weighted by the heat that each mode carries, and that of the free path needn't be the product of the other two. These medians follow whichever modes still carry the heat, so more scattering can raise them.", "The carriers' speed along a direction is only its part that way, and the figures that name no direction are of the mean.", "Branches are counted from the lowest at each wavevector.", "The phonons' mesh has 300 wavevectors, and a listed mode's share of the heat is that of all its equivalent wavevectors together. The modes nearest Γ also stand for the longer waves that the mesh misses, so their shares, and those of the lowest frequencies, depend on the mesh.", "Tunnelling between branches is in the conductivity, and is left out of the shares of the heat and of the medians.", "An element's sites are numbered in the order in which the structure lists them.", "Wavevectors q are in the reciprocal axes of the conventional cell.", "The remaining notes are on the crystal's structure and ground state.", "The gap in r²SCAN is typically 20 to 30% too narrow, by our tests."], "values": {"conductivity_W_per_m_K": 1.2, "conductivity_by_axis_W_per_m_K": {"a": 0.71, "b": 1.2, "c": 1.6}, "isotopically_pure_conductivity_W_per_m_K": 1.2, "conductivity_in_100_nm_grains_W_per_m_K": 0.95, "conductivity_by_axis_within_one_100_nm_grain_W_per_m_K": {"a": 0.6, "b": 0.99, "c": 1.3}, "frequency_below_which_heat_is_carried_in_100_nm_grains_cm-1": {"50%": 41, "90%": 107}, "percent_of_heat_by_the_lowest_three_branches_in_100_nm_grains": 63, "lattice_thermal_diffusivity_mm2_per_s": 0.84, "isochoric_heat_capacity_MJ_per_m3_K": 1.39, "heat_carriers": {"median_free_path_nm": 16, "median_speed_km_per_s": 2.1, "median_lifetime_ps": 7.2, "percent_of_heat_capacity_that_carries_half_the_heat": 0.92}, "heat_carriers_along_the_best_direction": {"median_speed_km_per_s": 1.8, "median_lifetime_ps": 7.2, "percent_of_heat_capacity_that_carries_half_the_heat": 0.43}, "heat_carriers_along_the_worst_direction": {"median_speed_km_per_s": 1.3, "median_lifetime_ps": 7.2, "percent_of_heat_capacity_that_carries_half_the_heat": 0.42}, "frequency_below_which_heat_is_carried_cm-1": {"50%": 35, "90%": 96}, "percent_of_heat_by_frequency_cm-1": {"0 to 25": 26, "25 to 50": 37, "50 to 75": 20, "75 to 100": 8, "100 to 125": 2, "125 to 150": 1, "150 to 175": 0, "175 to 200": 0, "200 to 225": 1, "over 225": 5}, "percent_of_heat_by_branch": {"1": 18, "2": 24, "3": 27, "4": 5, "5": 7, "6": 2, "7 to 60": 17}, "modes_that_carry_the_most_heat": [{"branch": 3, "at": "q = (0, 0, 1/3)", "equivalent_wavevectors": 2, "frequency_cm-1": 27, "speed_km_per_s": 5.2, "lifetime_ps": 25, "percent_of_heat": 5.0}, {"branch": 3, "at": "q = (0, 1/5, 1/3)", "equivalent_wavevectors": 4, "frequency_cm-1": 35, "speed_km_per_s": 4.4, "lifetime_ps": 12, "percent_of_heat": 3.6}, {"branch": 3, "at": "q = (1/5, 1/5, 1/3)", "equivalent_wavevectors": 8, "frequency_cm-1": 40, "speed_km_per_s": 3.7, "lifetime_ps": 7.2, "percent_of_heat": 3.2}, {"branch": 1, "at": "q = (1/5, 0, 1/3)", "equivalent_wavevectors": 4, "frequency_cm-1": 18, "speed_km_per_s": 1.9, "lifetime_ps": 36, "percent_of_heat": 2.7}, {"branch": 3, "at": "q = (1/5, 0, 1/3)", "equivalent_wavevectors": 4, "frequency_cm-1": 32, "speed_km_per_s": 4.0, "lifetime_ps": 8.1, "percent_of_heat": 2.6}, {"branch": 2, "at": "q = (0, 1/5, 0)", "equivalent_wavevectors": 2, "frequency_cm-1": 15, "speed_km_per_s": 2.6, "lifetime_ps": 41, "percent_of_heat": 2.5}, {"branch": 2, "at": "q = (0, 0, 1/3)", "equivalent_wavevectors": 2, "frequency_cm-1": 12, "speed_km_per_s": 2.3, "lifetime_ps": 60, "percent_of_heat": 2.4}, {"branch": 2, "at": "q = (1/5, 0, 1/3)", "equivalent_wavevectors": 4, "frequency_cm-1": 23, "speed_km_per_s": 2.4, "lifetime_ps": 18, "percent_of_heat": 2.0}], "heat_capacity_weighted_anharmonic_linewidth_percent_of_frequency": 3.0, "cubic_forces_at_classical_thermal_displacements_percent_of_harmonic": 16, "four_phonon_percent_of_heat_carrying_phonons_scattering": 12, "tunnelling_percent_of_conductivity": 20}, "structure": {"cell": {"a": 8.277, "b": 11.262, "c": 21.775}, "sites": [["Na", "8a", 0, 0, 0], ["Sc", "8a", 0, 0, 0.3351], ["P", "16b", 0.1093, 0.4421, 0.6731], ["S", "16b", -0.0024, 0.2712, 0.8489], ["S", "16b", 0.0259, 0.2356, 0.5026], ["S", "16b", 0.0258, 0.2733, 0.667]], "relaxed_in": "r²SCAN", "starting_structure": "a calculated one from the Open Quantum Materials Database"}, "ground_state": {"method": "r²SCAN", "program": "dft", "energy_above_hull_meV_per_atom": 0, "magnetic_order": "none"}, "notes_on_the_results": {"notes": ["The conductivity would be 11% higher without four-phonon scattering, and 6% higher in the relaxation-time approximation.", "Our own correction for the longest sound waves, which phono3py's mesh samples poorly, gives 11% of the conductivity.", "The grains' walls are taken to scatter every phonon. The conductivity in grains includes 0.23 W/(m K) of tunnelling, which was calculated again with the walls' scattering added to the modes' widths. The values by axis within one grain include tunnelling.", "Tunnelling isn't calculated again for the mean values without four-phonon scattering and with one isotope of each element, but is held at 0.23 W/(m K).", "By the fitted force constants, the lowest optical mode at Γ is 51 cm⁻¹, with 74% of its kinetic energy on S (36% on S3 and 25% on S1) and 19% on P; and the lowest mode of the waves that double the cell, at the zone-boundary point q = (0, 0, 1), is 24 cm⁻¹, with 63% of its kinetic energy on S (23% on S3 and 20% on S2), 17% on P and 12% on Sc. Under 40 cm⁻¹ the fit can be off by tens of cm⁻¹, and can hide a weak instability. A mode can be low because its atoms are heavy, so these shares needn't show which atom is held most loosely.", "A separate calculation of its harmonic spectrum, by frozen waves, found no imaginary mode at its own wavevectors."]}, "run_times": {"this_property": ["Drawing of randomly displaced supercells: 1 s on 4 vCPUs (AMD EPYC).", "r²SCAN single point, 74 runs: from 7 s (60 atoms, 4 k-points) to 33 s (100 atoms, 2×2×2 k-mesh) on 16 vCPUs, summing to 20 min.", "r²SCAN DFPT permittivity and Born charges with their ground state (20 atoms, 24 k-points, further k-points of its own for the field's response): 21 s on 16 vCPUs (AMD EPYC).", "phono3py and FourPhonon, phonon Boltzmann transport with three-phonon scattering and randomly sampled four-phonon processes, after a fit of force constants to given forces (20 atoms, 300 three-phonon q-points): 3.8 min on 16 vCPUs (Intel Xeon).", "Together these used 6.5 vCPU-hours."]}}